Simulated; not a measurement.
{"series": "On the (110) face of a rutile difluoride, SiHCl(CH₃)₂ hands one H to a metal atom, and leaves with one of the surface's halogen atoms", "what_changes": "the compound", "about": "These values are gathered from the members' own records, and the series may have further members that aren't given here. A pair of members is compared in the methods that have both. The methods disagree on it if two put it in opposite orders, each by more than any stated margin, and it's otherwise too close to tell if one is within that margin. Signs are counted likewise. A percentage is null where the mean size is within the margin. Agreement between methods doesn't show that they're right.", "quantities": [{"quantity": "the barrier from the lowest earlier minimum on the surface to the saddle, in eV", "methods_and_checks": ["A model of a step in thermal atomic layer etching. Materials and reagents are varied systematically, so this pair needn't be a known or workable etch. A star marks what is bound to the surface. Each gas is the one written molecule, though some would condense or form dimers, as those of Al and Ga do strongly. Plane-wave PAW DFT on slabs in the DFT code, with no zero-point terms. A learned potential proposed the structures, r²SCAN+rVV10 converged them, and any other method is a single point on those. This sort missed our check against the temperatures at which chlorosilanes begin to exchange Cl for F on fluoride powders, which tests only an order. Over 14 cases, the path's highest point over the free reagent in r²SCAN+rVV10 put 16 of 22 like pairs (73%) in the measured order, where the mark was 75% and chance gives 50%. No other reagent or sort of surface was tested. Si(CH₃)₄, which doesn't react, lay above SiCl₄ on 5 of the 5 fluorides that have both values, where the mark was 5 of 6. No single step's measured barrier was found. RPBE has no dispersion term, so can put a state that dispersion binds, as it does a large adsorbed molecule, far too high. The methods' agreement is therefore also counted without it. A search with twice the effort and another seed led DFT to a highest saddle or a product over 0.1 eV lower in 8 of 28 repeated cases (by up to 1.19 eV), and to another sort of outcome in 3. On bare oxides alone, it found a lower one in 4 of 7. "], "members": [{"member": "MgF₂", "note": "F* + SiHCl(CH₃)₂ → H* + SiFCl(CH₃)₂. Si goes to a bridging F that isn't bonded to that Mg atom. In r²SCAN+rVV10 this path's own products lie 0.3 eV above the saddle. Once the gas had left, the ligand moved to another atom. Its own record lists a doubt. It counts from the gas bound at another site.", "r²SCAN+rVV10": 1.63, "HSE06-D3(BJ)": 1.64, "rev-vdW-DF2": 1.61, "RPBE": 1.75, "ωB97M-V": 1.57}, {"member": "ZnF₂", "note": "F* + SiHCl(CH₃)₂ → H* + SiFCl(CH₃)₂. Si goes to a bridging F of the same Zn atom. In r²SCAN+rVV10 another proposed path, which wasn't followed, has a saddle 0.5 eV lower. Its own record lists a doubt. It counts from the gas bound at another site.", "r²SCAN+rVV10": 1.29, "HSE06-D3(BJ)": 1.35, "rev-vdW-DF2": 1.26, "RPBE": 1.54, "ωB97M-V": 1.27}], "agreement": {"margin": 0.03, "all methods but RPBE": {"on_each_member's_sign": {"agree": 2, "disagree": 0}, "on_each_pair's_order": {"agree": 1, "disagree": 0}}, "all methods": {"on_each_member's_sign": {"agree": 2, "disagree": 0}, "on_each_pair's_order": {"agree": 1, "disagree": 0}}, "HSE06-D3(BJ) against r²SCAN+rVV10": {"on_each_member's_sign": {"agree": 2, "disagree": 0}, "on_each_pair's_order": {"agree": 1, "disagree": 0}, "mean_difference": 0.035, "mean_absolute_difference_as_percent_of_the_mean_size": 2.4, "mean_absolute_difference_in_changes_between_members_as_percent_of_their_mean_size": 14.7}, "rev-vdW-DF2 against r²SCAN+rVV10": {"on_each_member's_sign": {"agree": 2, "disagree": 0}, "on_each_pair's_order": {"agree": 1, "disagree": 0}, "mean_difference": -0.025, "mean_absolute_difference_as_percent_of_the_mean_size": 1.7, "mean_absolute_difference_in_changes_between_members_as_percent_of_their_mean_size": 2.9}, "ωB97M-V against r²SCAN+rVV10": {"on_each_member's_sign": {"agree": 2, "disagree": 0}, "on_each_pair's_order": {"agree": 1, "disagree": 0}, "mean_difference": -0.04, "mean_absolute_difference_as_percent_of_the_mean_size": 2.7, "mean_absolute_difference_in_changes_between_members_as_percent_of_their_mean_size": 11.8}, "RPBE against r²SCAN+rVV10": {"on_each_member's_sign": {"agree": 2, "disagree": 0}, "on_each_pair's_order": {"agree": 1, "disagree": 0}, "mean_difference": 0.185, "mean_absolute_difference_as_percent_of_the_mean_size": 12.7, "mean_absolute_difference_in_changes_between_members_as_percent_of_their_mean_size": 38.2}}}, {"quantity": "the largest rise on the whole way from the reactants to the products, any desorption included, in eV", "methods_and_checks": ["A model of a step in thermal atomic layer etching. Materials and reagents are varied systematically, so this pair needn't be a known or workable etch. A star marks what is bound to the surface. Each gas is the one written molecule, though some would condense or form dimers, as those of Al and Ga do strongly. Plane-wave PAW DFT on slabs in the DFT code, with no zero-point terms. A learned potential proposed the structures, r²SCAN+rVV10 converged them, and any other method is a single point on those. This sort missed our check against the temperatures at which chlorosilanes begin to exchange Cl for F on fluoride powders, which tests only an order. Over 14 cases, the path's highest point over the free reagent in r²SCAN+rVV10 put 16 of 22 like pairs (73%) in the measured order, where the mark was 75% and chance gives 50%. No other reagent or sort of surface was tested. Si(CH₃)₄, which doesn't react, lay above SiCl₄ on 5 of the 5 fluorides that have both values, where the mark was 5 of 6. No single step's measured barrier was found. RPBE has no dispersion term, so can put a state that dispersion binds, as it does a large adsorbed molecule, far too high. The methods' agreement is therefore also counted without it. A search with twice the effort and another seed led DFT to a highest saddle or a product over 0.1 eV lower in 8 of 28 repeated cases (by up to 1.19 eV), and to another sort of outcome in 3. On bare oxides alone, it found a lower one in 4 of 7. "], "members": [{"member": "MgF₂", "note": "F* + SiHCl(CH₃)₂ → H* + SiFCl(CH₃)₂. Si goes to a bridging F that isn't bonded to that Mg atom. In r²SCAN+rVV10 this path's own products lie 0.3 eV above the saddle. Once the gas had left, the ligand moved to another atom. Its own record lists a doubt. It counts from the gas bound at another site.", "r²SCAN+rVV10": 1.97, "HSE06-D3(BJ)": 2.0, "rev-vdW-DF2": 1.78, "RPBE": 1.81, "ωB97M-V": 1.91}, {"member": "ZnF₂", "note": "F* + SiHCl(CH₃)₂ → H* + SiFCl(CH₃)₂. Si goes to a bridging F of the same Zn atom. In r²SCAN+rVV10 another proposed path, which wasn't followed, has a saddle 0.5 eV lower. Its own record lists a doubt. It counts from the gas bound at another site.", "r²SCAN+rVV10": 1.29, "HSE06-D3(BJ)": 1.35, "rev-vdW-DF2": 1.26, "RPBE": 1.54, "ωB97M-V": 1.27}], "agreement": {"margin": 0.03, "all methods but RPBE": {"on_each_member's_sign": {"agree": 2, "disagree": 0}, "on_each_pair's_order": {"agree": 1, "disagree": 0}}, "all methods": {"on_each_member's_sign": {"agree": 2, "disagree": 0}, "on_each_pair's_order": {"agree": 1, "disagree": 0}}, "HSE06-D3(BJ) against r²SCAN+rVV10": {"on_each_member's_sign": {"agree": 2, "disagree": 0}, "on_each_pair's_order": {"agree": 1, "disagree": 0}, "mean_difference": 0.045, "mean_absolute_difference_as_percent_of_the_mean_size": 2.8, "mean_absolute_difference_in_changes_between_members_as_percent_of_their_mean_size": 4.4}, "rev-vdW-DF2 against r²SCAN+rVV10": {"on_each_member's_sign": {"agree": 2, "disagree": 0}, "on_each_pair's_order": {"agree": 1, "disagree": 0}, "mean_difference": -0.11, "mean_absolute_difference_as_percent_of_the_mean_size": 6.7, "mean_absolute_difference_in_changes_between_members_as_percent_of_their_mean_size": 23.5}, "ωB97M-V against r²SCAN+rVV10": {"on_each_member's_sign": {"agree": 2, "disagree": 0}, "on_each_pair's_order": {"agree": 1, "disagree": 0}, "mean_difference": -0.04, "mean_absolute_difference_as_percent_of_the_mean_size": 2.5, "mean_absolute_difference_in_changes_between_members_as_percent_of_their_mean_size": 5.9}, "RPBE against r²SCAN+rVV10": {"on_each_member's_sign": {"agree": 2, "disagree": 0}, "on_each_pair's_order": {"agree": 1, "disagree": 0}, "mean_difference": 0.045, "mean_absolute_difference_as_percent_of_the_mean_size": 12.6, "mean_absolute_difference_in_changes_between_members_as_percent_of_their_mean_size": 60.3}}}, {"quantity": "the saddle's energy from the gas, in eV", "methods_and_checks": ["A model of a step in thermal atomic layer etching. Materials and reagents are varied systematically, so this pair needn't be a known or workable etch. A star marks what is bound to the surface. Each gas is the one written molecule, though some would condense or form dimers, as those of Al and Ga do strongly. Plane-wave PAW DFT on slabs in the DFT code, with no zero-point terms. A learned potential proposed the structures, r²SCAN+rVV10 converged them, and any other method is a single point on those. This sort missed our check against the temperatures at which chlorosilanes begin to exchange Cl for F on fluoride powders, which tests only an order. Over 14 cases, the path's highest point over the free reagent in r²SCAN+rVV10 put 16 of 22 like pairs (73%) in the measured order, where the mark was 75% and chance gives 50%. No other reagent or sort of surface was tested. Si(CH₃)₄, which doesn't react, lay above SiCl₄ on 5 of the 5 fluorides that have both values, where the mark was 5 of 6. No single step's measured barrier was found. RPBE has no dispersion term, so can put a state that dispersion binds, as it does a large adsorbed molecule, far too high. The methods' agreement is therefore also counted without it. A search with twice the effort and another seed led DFT to a highest saddle or a product over 0.1 eV lower in 8 of 28 repeated cases (by up to 1.19 eV), and to another sort of outcome in 3. On bare oxides alone, it found a lower one in 4 of 7. "], "members": [{"member": "MgF₂", "note": "F* + SiHCl(CH₃)₂ → H* + SiFCl(CH₃)₂. Si goes to a bridging F that isn't bonded to that Mg atom. In r²SCAN+rVV10 this path's own products lie 0.3 eV above the saddle. Once the gas had left, the ligand moved to another atom. Its own record lists a doubt.", "r²SCAN+rVV10": 0.63, "HSE06-D3(BJ)": 0.57, "rev-vdW-DF2": 0.74, "RPBE": 1.63, "ωB97M-V": 0.58}, {"member": "ZnF₂", "note": "F* + SiHCl(CH₃)₂ → H* + SiFCl(CH₃)₂. Si goes to a bridging F of the same Zn atom. In r²SCAN+rVV10 another proposed path, which wasn't followed, has a saddle 0.5 eV lower. Its own record lists a doubt.", "r²SCAN+rVV10": 0.13, "HSE06-D3(BJ)": 0.29, "rev-vdW-DF2": 0.31, "RPBE": 1.53, "ωB97M-V": 0.23}], "agreement": {"margin": 0.03, "all methods but RPBE": {"on_each_member's_sign": {"agree": 2, "disagree": 0}, "on_each_pair's_order": {"agree": 1, "disagree": 0}}, "all methods": {"on_each_member's_sign": {"agree": 2, "disagree": 0}, "on_each_pair's_order": {"agree": 1, "disagree": 0}}, "HSE06-D3(BJ) against r²SCAN+rVV10": {"on_each_member's_sign": {"agree": 2, "disagree": 0}, "on_each_pair's_order": {"agree": 1, "disagree": 0}, "mean_difference": 0.05, "mean_absolute_difference_as_percent_of_the_mean_size": 28.9, "mean_absolute_difference_in_changes_between_members_as_percent_of_their_mean_size": 44.0}, "rev-vdW-DF2 against r²SCAN+rVV10": {"on_each_member's_sign": {"agree": 2, "disagree": 0}, "on_each_pair's_order": {"agree": 1, "disagree": 0}, "mean_difference": 0.145, "mean_absolute_difference_as_percent_of_the_mean_size": 38.2, "mean_absolute_difference_in_changes_between_members_as_percent_of_their_mean_size": 14.0}, "ωB97M-V against r²SCAN+rVV10": {"on_each_member's_sign": {"agree": 2, "disagree": 0}, "on_each_pair's_order": {"agree": 1, "disagree": 0}, "mean_difference": 0.025, "mean_absolute_difference_as_percent_of_the_mean_size": 19.7, "mean_absolute_difference_in_changes_between_members_as_percent_of_their_mean_size": 30.0}, "RPBE against r²SCAN+rVV10": {"on_each_member's_sign": {"agree": 2, "disagree": 0}, "on_each_pair's_order": {"agree": 1, "disagree": 0}, "mean_difference": 1.2, "mean_absolute_difference_as_percent_of_the_mean_size": 315.8, "mean_absolute_difference_in_changes_between_members_as_percent_of_their_mean_size": 80.0}}}, {"quantity": "the adsorption energy, in eV", "methods_and_checks": ["A model of a step in thermal atomic layer etching. Materials and reagents are varied systematically, so this pair needn't be a known or workable etch. A star marks what is bound to the surface. Each gas is the one written molecule, though some would condense or form dimers, as those of Al and Ga do strongly. Plane-wave PAW DFT on slabs in the DFT code, with no zero-point terms. A learned potential proposed the structures, r²SCAN+rVV10 converged them, and any other method is a single point on those. This sort missed our check against the temperatures at which chlorosilanes begin to exchange Cl for F on fluoride powders, which tests only an order. Over 14 cases, the path's highest point over the free reagent in r²SCAN+rVV10 put 16 of 22 like pairs (73%) in the measured order, where the mark was 75% and chance gives 50%. No other reagent or sort of surface was tested. Si(CH₃)₄, which doesn't react, lay above SiCl₄ on 5 of the 5 fluorides that have both values, where the mark was 5 of 6. No single step's measured barrier was found. RPBE has no dispersion term, so can put a state that dispersion binds, as it does a large adsorbed molecule, far too high. The methods' agreement is therefore also counted without it. A search with twice the effort and another seed led DFT to a highest saddle or a product over 0.1 eV lower in 8 of 28 repeated cases (by up to 1.19 eV), and to another sort of outcome in 3. On bare oxides alone, it found a lower one in 4 of 7. "], "members": [{"member": "MgF₂", "note": "F* + SiHCl(CH₃)₂ → H* + SiFCl(CH₃)₂. Once the gas had left, the ligand moved to another atom. Its own record lists a doubt.", "r²SCAN+rVV10": -1.01, "HSE06-D3(BJ)": -1.07, "rev-vdW-DF2": -0.87, "RPBE": -0.12, "ωB97M-V": -0.99}, {"member": "ZnF₂", "note": "F* + SiHCl(CH₃)₂ → H* + SiFCl(CH₃)₂. Its own record lists a doubt.", "r²SCAN+rVV10": -1.16, "HSE06-D3(BJ)": -1.06, "rev-vdW-DF2": -0.95, "RPBE": -0.01, "ωB97M-V": -1.04}], "agreement": {"margin": 0.03, "all methods but RPBE": {"on_each_member's_sign": {"agree": 2, "disagree": 0}, "on_each_pair's_order": {"agree": 0, "disagree": 0, "too_close_to_tell": 1}}, "all methods": {"on_each_member's_sign": {"agree": 1, "disagree": 0, "too_close_to_tell": 1}, "on_each_pair's_order": {"agree": 0, "disagree": 1}}, "HSE06-D3(BJ) against r²SCAN+rVV10": {"on_each_member's_sign": {"agree": 2, "disagree": 0}, "on_each_pair's_order": {"agree": 0, "disagree": 0, "too_close_to_tell": 1}, "mean_difference": 0.02, "mean_absolute_difference_as_percent_of_the_mean_size": 7.4, "mean_absolute_difference_in_changes_between_members_as_percent_of_their_mean_size": 106.7}, "rev-vdW-DF2 against r²SCAN+rVV10": {"on_each_member's_sign": {"agree": 2, "disagree": 0}, "on_each_pair's_order": {"agree": 1, "disagree": 0}, "mean_difference": 0.175, "mean_absolute_difference_as_percent_of_the_mean_size": 16.1, "mean_absolute_difference_in_changes_between_members_as_percent_of_their_mean_size": 46.7}, "ωB97M-V against r²SCAN+rVV10": {"on_each_member's_sign": {"agree": 2, "disagree": 0}, "on_each_pair's_order": {"agree": 1, "disagree": 0}, "mean_difference": 0.07, "mean_absolute_difference_as_percent_of_the_mean_size": 6.5, "mean_absolute_difference_in_changes_between_members_as_percent_of_their_mean_size": 66.7}, "RPBE against r²SCAN+rVV10": {"on_each_member's_sign": {"agree": 1, "disagree": 0, "too_close_to_tell": 1}, "on_each_pair's_order": {"agree": 0, "disagree": 1}, "mean_difference": 1.02, "mean_absolute_difference_as_percent_of_the_mean_size": 94.0, "mean_absolute_difference_in_changes_between_members_as_percent_of_their_mean_size": 173.3}}}, {"quantity": "the reaction energy, in eV", "methods_and_checks": ["A model of a step in thermal atomic layer etching. Materials and reagents are varied systematically, so this pair needn't be a known or workable etch. A star marks what is bound to the surface. Each gas is the one written molecule, though some would condense or form dimers, as those of Al and Ga do strongly. Plane-wave PAW DFT on slabs in the DFT code, with no zero-point terms. A learned potential proposed the structures, r²SCAN+rVV10 converged them, and any other method is a single point on those. This sort missed our check against the temperatures at which chlorosilanes begin to exchange Cl for F on fluoride powders, which tests only an order. Over 14 cases, the path's highest point over the free reagent in r²SCAN+rVV10 put 16 of 22 like pairs (73%) in the measured order, where the mark was 75% and chance gives 50%. No other reagent or sort of surface was tested. Si(CH₃)₄, which doesn't react, lay above SiCl₄ on 5 of the 5 fluorides that have both values, where the mark was 5 of 6. No single step's measured barrier was found. RPBE has no dispersion term, so can put a state that dispersion binds, as it does a large adsorbed molecule, far too high. The methods' agreement is therefore also counted without it. A search with twice the effort and another seed led DFT to a highest saddle or a product over 0.1 eV lower in 8 of 28 repeated cases (by up to 1.19 eV), and to another sort of outcome in 3. On bare oxides alone, it found a lower one in 4 of 7. "], "members": [{"member": "MgF₂", "note": "F* + SiHCl(CH₃)₂ → H* + SiFCl(CH₃)₂. Once the gas had left, the ligand moved to another atom. A first search with the ligand held on the reacting atom put it 0.2 eV higher in r²SCAN+rVV10. Its own record lists a doubt.", "r²SCAN+rVV10": 0.96, "HSE06-D3(BJ)": 0.93, "rev-vdW-DF2": 0.91, "RPBE": 0.86, "ωB97M-V": 0.92}, {"member": "ZnF₂", "note": "F* + SiHCl(CH₃)₂ → H* + SiFCl(CH₃)₂. The surface after is in the lowest form that was found with the ligand on that atom, and not the path's own. In that form, 1 H lies under the surface, and no way there was calculated. So that state's energy isn't that of binding on top. r²SCAN+rVV10 chose that product, and in RPBE the path's own is lower. Its own record lists a doubt.", "r²SCAN+rVV10": -0.09, "rev-vdW-DF2": -0.21, "RPBE": -0.27, "HSE06-D3(BJ)": -0.12, "ωB97M-V": -0.06}], "agreement": {"margin": 0.03, "all methods but RPBE": {"on_each_member's_sign": {"agree": 2, "disagree": 0}, "on_each_pair's_order": {"agree": 1, "disagree": 0}}, "all methods": {"on_each_member's_sign": {"agree": 2, "disagree": 0}, "on_each_pair's_order": {"agree": 1, "disagree": 0}}, "HSE06-D3(BJ) against r²SCAN+rVV10": {"on_each_member's_sign": {"agree": 2, "disagree": 0}, "on_each_pair's_order": {"agree": 1, "disagree": 0}, "mean_difference": -0.03, "mean_absolute_difference_as_percent_of_the_mean_size": 5.7, "mean_absolute_difference_in_changes_between_members_as_percent_of_their_mean_size": 0.0}, "rev-vdW-DF2 against r²SCAN+rVV10": {"on_each_member's_sign": {"agree": 2, "disagree": 0}, "on_each_pair's_order": {"agree": 1, "disagree": 0}, "mean_difference": -0.085, "mean_absolute_difference_as_percent_of_the_mean_size": 16.2, "mean_absolute_difference_in_changes_between_members_as_percent_of_their_mean_size": 6.7}, "ωB97M-V against r²SCAN+rVV10": {"on_each_member's_sign": {"agree": 2, "disagree": 0}, "on_each_pair's_order": {"agree": 1, "disagree": 0}, "mean_difference": -0.005, "mean_absolute_difference_as_percent_of_the_mean_size": 6.7, "mean_absolute_difference_in_changes_between_members_as_percent_of_their_mean_size": 6.7}, "RPBE against r²SCAN+rVV10": {"on_each_member's_sign": {"agree": 2, "disagree": 0}, "on_each_pair's_order": {"agree": 1, "disagree": 0}, "mean_difference": -0.14, "mean_absolute_difference_as_percent_of_the_mean_size": 26.7, "mean_absolute_difference_in_changes_between_members_as_percent_of_their_mean_size": 7.6}}}]}